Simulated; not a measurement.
{"title": "SiF₂ leaving (*Si)SiF₃, on Si(110), with one F on each top Si atom (after 2 F₂)", "sort": "elimination of a divalent product", "process": "chemical etching, by neutral molecules or atoms in a vacuum, with no ions, light or solvent", "equation": "(*Si)SiF₃ → *SiF + SiF₂(g)", "notation": "A star marks an atom that is bound to the rest of the solid, a dot a dangling bond, and (g) one molecule or atom in the gas.", "surface": "Si(110), with one F on each top Si atom. It was made from the H-ended face, with F in place of each H. The surface had already been through (*Si)(*SiF)₂SiF + F₂(g) → (*Si)(*SiF)SiF₂ + *SiF₂. Then came (*Si)(*SiF)SiF₂ + F₂(g) → (*Si)SiF₃ + *SiF₂. Each earlier step gave the lowest such product that a search found, whatever its barrier.", "series": [{"series": "A surface atom hands back one end group and leaves with two (the atom's end groups: F₃; the atom's bonds to the solid: 1; the earlier steps: 2 × F₂; the group that moves: F)", "what_changes": "the surface and its site", "here": "Si(110), with one F on each top Si atom; site 1; (*Si)SiF₃"}], "method": {"slab": "The slab was cut from the bulk crystal, with 5 atomic layers and an H-capped back. The lowest layer and its H are held. For this record DFT relaxed all but the 24 held atoms of the slab's 88 (Si₆₀H₁₂F₁₆), in a periodic cell of 11.53 by 10.87 Å at 90° (1.25 nm²) that is 25 Å high. The cell's sides and the held atoms' places were set beforehand, with our DFT code, another plane-wave PAW code.", "dft": "Plane-wave PAW DFT in VASP 6.6.1, with a cutoff of 500 eV, a 2×2 mesh of k-points shifted from Γ by 0.5 and 0.5 of a step, Gaussian smearing of 0.01 eV and a dipole correction. Each gas is one molecule in a box, at the same cutoff. The PAW datasets are VASP's F_GW_new, H_GW and Si, whose projectors are applied in real space on slabs. Structures were converged on r²SCAN+rVV10's own forces, to 0.03 eV/Å unless a doubt says otherwise, by our optimiser, in which a learned potential only chooses the next point. Each energy is then a single point from a fresh start, with its total moment held at a whole number. Where a closed shell on a slab had orbitals that polarise easily, or a narrow gap, a start with opposed moments was tried too, and a triplet if that won, if the gap was narrow or, in r²SCAN+rVV10, if one atom had filled and empty levels close together. A molecule with a small gap was tried at other total moments. Other methods began from r²SCAN+rVV10's moments, and on a slab kept an open shell's total. The lowest state is given, and that search can miss a lower one. The values in HSE06-D3(BJ), rev-vdW-DF2 and RPBE are such single points on r²SCAN+rVV10's structures, and not those methods' own minima or saddles. RPBE has no dispersion term, so can put a state that dispersion binds, as it does a large adsorbed molecule, far too high. Short launches in RPBE start each run, seed its spins, and print the charges of r²SCAN+rVV10's orbitals, which they then hold still. Their energies and forces, of which VASP can warn, aren't used. HSE06's exact exchange is on VASP's coarser grid (PRECFOCK = Fast), which by an estimate puts about 1% of such cases off by 0.02 to 0.05 eV, or over 10% of a small value.", "search": "Paths were searched with the potential PET-MAD (PET-MAD-S 1.6, learned from r²SCAN without spin), with D3(BJ) added. From 3 choices of reacting atoms it relaxed 117 poses with the bonds half made, tried to climb from 10 of them to saddles, and drove the bonds from 10 other starts, and found 4 paths, repeats included. 5 of the lowest paths were then tried in DFT. The record gives the lowest, preferring those without side reactions. Each saddle has a negative curvature in DFT, and was followed down on both sides. A lower path, or another reaction altogether, may exist. Beside those counts, a second search from 32 new starts, with another learned potential, offered DFT two further paths. The path that is given came from it. The lowest product was also sought by a second search, from new starts.", "clusters": "A value “on a cluster” is the slab's in HSE06-D3(BJ), plus the named method's less HSE06-D3(BJ)'s on H12F4Si6, which is cut from each structure around the reacting atoms, with H on its 12 cut bonds. A gas is its own cluster. Those runs are PySCF's, all-electron and scalar-relativistic (X2C), with density fitting and no counterpoise correction. The functionals are in x2c-TZVPPall with added diffuse functions, and the VV10 and rVV10 terms are evaluated on densities that were converged without them. CCSD(T) is on restricted Hartree–Fock orbitals in x2c-TZVPPall, with a frozen core, and without the empty natural orbitals that MP2 and HSE06 hardly fill. MP2 adds those orbitals and the step to x2c-QZVPPall with diffuse functions, without extrapolating. Whatever the cluster leaves out, such as most of a molecule's binding by dispersion, stays the hybrid's. As a test of the cut, the change from r²SCAN+rVV10 to HSE06-D3(BJ) in the barrier differs by 0.00 eV between cluster and slab, or 0% of that value. In six steps of deposition, ωB97M-V's values on a cluster lay a mean 0.07 eV (6%) from its values on the whole slab in our DFT code, mostly binding more, and 0.19 eV (25%) for one adsorption.", "zero_point_terms": "They are harmonic, from the vibrations of 8 atoms at and around the reacting bonds, with all the others held. DFT's are from central differences of 0.03 Å, which soften the turning of an X–H, so that a free H₂'s or HF's reads up to about 200i cm⁻¹. "}, "known_errors": ["Against seven measured activation energies of eliminations from silanes, halodisilanes and germanes in the gas, r²SCAN+rVV10 with zero-point terms was off by 0.18 eV on average (8%), and missed our mark on the changes between like reactions (0.28 eV off, or about 100% of their mean size). On those molecules ωB97M-V (7%) and CCSD(T) (5%) met our marks. Taking SiF₂, SiCl₂, GeCl₂ or GeBr₂ out of a whole dimer on a perfect (100) terrace needed about twice the energy that their measured desorption temperatures imply (2.1 eV or 93% more, for an assumed prefactor of 10¹⁴ per second), which missed our mark, so a real face probably loses them by another route. These checks, and any counts of repeated searches, are from calculations in our DFT code, another code. The quickest 26 of 28 steps that were searched afresh in both codes had the same sort of outcome, though in one a search found only a part of the path. Their r²SCAN+rVV10 barriers and other energies differed by a mean 0.018 eV (under 2%), and by at most 0.05 eV but for two reaction energies (0.13 and 0.28 eV), whose searches probably found different products. The other 2 weren't compared.", "In a random 44 steps with a whole barrier, a harder search from another seed moved that by a mean 0.04 eV (3%), and lowered no highest saddle by over 0.05 eV, but in two it found only a barrier 0.3 or 0.5 eV (5 or 48%) higher. Of eight with a partial or stray path, it lowered one by 1.05 eV (75% of those barriers' mean). Of 11 with no barrier, it gave a saddle in one. ", "Energies are electronic ones, extrapolated to no smearing, with no zero-point, thermal or entropy terms and no spin–orbit coupling. They hold for this slab and coverage, and the slab's size wasn't varied for this case.", "A surface that earlier steps prepared may not be in its lowest form. ", "The earlier steps leave the group in a pit, where its neighbours' new atoms can press on it, and its leaving relieves that strain. "], "reacting_bonds": {"mechanism_searched": "The reacting Si atom hands F to the Si atom below it, and leaves.", "site_and_mechanism": "directly", "bonds_to_form": ["Si46–F85"], "bonds_to_break": ["Si49–F85", "Si49–Si46"]}, "outcome": "One saddle was found on the path.", "values": [{"quantity": "barrier", "definition": "The energy of the saddle less that of the surface before the step. The path itself starts 0.31 eV above the latter, and no barrier between those two was calculated.", "eV": {"r²SCAN+rVV10": 1.57, "CCSD(T) on a cluster": 1.72, "HSE06-D3(BJ)": 1.58, "rev-vdW-DF2": 1.33, "RPBE": 1.33, "ωB97M-V on a cluster": 1.52}, "agreement": "The slab's 3 methods with dispersion span 0.25 eV, or 16% of r²SCAN+rVV10's value.", "zero_point_term_to_add_eV": {"r²SCAN+rVV10": -0.05}}, {"quantity": "reverse barrier", "definition": "The energy of the saddle less that of the path's end.", "eV": {"r²SCAN+rVV10": 0.53, "CCSD(T) on a cluster": 0.86, "HSE06-D3(BJ)": 0.65, "rev-vdW-DF2": 0.69, "RPBE": 1.08, "ωB97M-V on a cluster": 0.84}, "agreement": "The slab's 3 methods with dispersion span 0.16 eV, or 30% of r²SCAN+rVV10's value.", "zero_point_term_to_add_eV": {"r²SCAN+rVV10": 0.01}}, {"quantity": "reaction energy", "definition": "The energy of the products apart less that of the surface before the step. It's negative where the step releases energy. The surface after was relaxed from this path's end, and may not be in its lowest form.", "eV": {"r²SCAN+rVV10": 1.32, "CCSD(T) on a cluster": 1.02, "HSE06-D3(BJ)": 1.17, "rev-vdW-DF2": 0.78, "RPBE": -0.47, "ωB97M-V on a cluster": 0.89}, "agreement": "The slab's 3 methods with dispersion agree on the sign, and span 0.54 eV, or 41% of r²SCAN+rVV10's value. RPBE, without dispersion, has the opposite sign to r²SCAN+rVV10.", "zero_point_term_to_add_eV": {"r²SCAN+rVV10": -0.1}}, {"quantity": "reaction energy before anything leaves", "definition": "The energy of the path's end less that of the surface before the step.", "eV": {"r²SCAN+rVV10": 1.04, "CCSD(T) on a cluster": 0.85, "HSE06-D3(BJ)": 0.93, "rev-vdW-DF2": 0.64, "RPBE": 0.25, "ωB97M-V on a cluster": 0.69}, "agreement": "The slab's 3 methods with dispersion agree on the sign, and span 0.40 eV, or 38% of r²SCAN+rVV10's value. RPBE, without dispersion, has the same sign as r²SCAN+rVV10.", "zero_point_term_to_add_eV": {"r²SCAN+rVV10": -0.06}}, {"quantity": "desorption energy of what leaves", "definition": "The energy of the products apart less that of the path's end. It includes the surface's relaxation afterwards, and no barrier to it was searched for.", "eV": {"r²SCAN+rVV10": 0.28, "CCSD(T) on a cluster": 0.17, "HSE06-D3(BJ)": 0.23, "rev-vdW-DF2": 0.13, "RPBE": -0.73, "ωB97M-V on a cluster": 0.2}, "agreement": "The slab's 3 methods with dispersion agree on the sign, and span 0.15 eV, or 54% of r²SCAN+rVV10's value. RPBE, without dispersion, has the opposite sign to r²SCAN+rVV10.", "zero_point_term_to_add_eV": {"r²SCAN+rVV10": -0.04}}], "rate_constants": {"about": "log₁₀ of rates in s⁻¹ over one saddle at one site, by harmonic transition-state theory. Each takes its method's energies, and r²SCAN+rVV10's quantum vibrations of the atoms that the zero-point terms cover, with those under 50 cm⁻¹ raised to that. The spread is that of the methods with dispersion. It isn't the whole error, since tunnelling, other paths, anharmonic motion and the other atoms' entropy are left out. None is given where a barrier is too low for the theory, or from a molecule that the method binds by under 3kT. They haven't been checked against measurements, and aren't rates of growth or etching.", "tables": [{"of": "From the surface before the step over the saddle. ", "rates": [{"celsius": 25, "log10_per_second": {"r²SCAN+rVV10": -13.2, "CCSD(T) on a cluster": -15.6, "HSE06-D3(BJ)": -13.3, "rev-vdW-DF2": -9.0, "RPBE": -9.1, "ωB97M-V on a cluster": -12.3}, "spread_in_decades": 6.6}, {"celsius": 250, "log10_per_second": {"r²SCAN+rVV10": -1.9, "CCSD(T) on a cluster": -3.3, "HSE06-D3(BJ)": -2.0, "rev-vdW-DF2": 0.4, "RPBE": 0.4, "ωB97M-V on a cluster": -1.4}, "spread_in_decades": 3.7}, {"celsius": 600, "log10_per_second": {"r²SCAN+rVV10": 4.1, "CCSD(T) on a cluster": 3.3, "HSE06-D3(BJ)": 4.1, "rev-vdW-DF2": 5.5, "RPBE": 5.5, "ωB97M-V on a cluster": 4.4}, "spread_in_decades": 2.2}]}, {"of": "Backwards from the path's end over the saddle. ", "rates": [{"celsius": 25, "log10_per_second": {"r²SCAN+rVV10": 2.2, "CCSD(T) on a cluster": -3.4, "HSE06-D3(BJ)": 0.2, "rev-vdW-DF2": -0.4, "RPBE": null, "ωB97M-V on a cluster": -3.0}, "spread_in_decades": 5.6}, {"celsius": 250, "log10_per_second": {"r²SCAN+rVV10": 6.1, "CCSD(T) on a cluster": null, "HSE06-D3(BJ)": 4.9, "rev-vdW-DF2": null, "RPBE": null, "ωB97M-V on a cluster": 3.1}}, {"celsius": 600, "log10_per_second": {"r²SCAN+rVV10": 8.1, "CCSD(T) on a cluster": null, "HSE06-D3(BJ)": null, "rev-vdW-DF2": null, "RPBE": null, "ωB97M-V on a cluster": null}}]}]}, "notes": ["A separate search over sites and conformers found no product of this equation alone that lies more than 0.05 eV below this path's."], "states": {"about": "All of these are r²SCAN+rVV10's, unless a key names another method. An atom's number is its place in the cell, and a bonded neighbour is any atom within about 1.3 times the sum of the covalent radii, which at a saddle can be a mere contact. Energies count from the surface before the step, with any arriving gas far away. An imaginary wavenumber is from DFT's curvature along a direction that the optimiser's model gave, so its size is roughly a lower limit. A slab's gap and edges are those of the whole thin slab at its k-points, surface states and underside included, so they aren't the material's own. Those points omit Γ, so they can overstate even the slab's gap, and serve only to compare states. Where a molecule has no bound empty level, its LUMO is a state of its box. The dipole is the whole cell's, and is positive where its positive end is on top. Bader's charges are left out where their basins were doubtful, and on a slab with covalent bonds between like atoms, where their signs can mislead. Hirshfeld's are on another scale, and are usually several times smaller. ", "in_order": [{"state": "the surface before the step", "is": "a minimum", "energy_eV": 0.0, "lengths_Å": {"Si46–F85": 3.53, "Si49–F85": 1.58, "Si49–Si46": 2.36}, "bonded_neighbours_Å": {"Si46": "Si39 2.34, Si37 2.35, Si49 2.36, Si28 2.41", "Si49": "F87 1.58, F85 1.58, F73 1.59, Si46 2.36", "F85": "Si49 1.58"}, "hirshfeld_charges_e": {"Si46": 0.0, "Si49": 0.46, "F85": -0.14}, "gap_eV": {"r²SCAN+rVV10": 2.02, "HSE06-D3(BJ)": 2.46}, "band_edges_from_the_vacuum_eV": {"r²SCAN+rVV10": {"highest_filled": -7.05, "lowest_empty": -5.03}, "HSE06-D3(BJ)": {"highest_filled": -7.43, "lowest_empty": -4.97}}, "dipole_e_Å": -1.24}, {"state": "the path's start", "is": "a minimum", "energy_eV": 0.31, "lengths_Å": {"Si46–F85": 2.99, "Si49–F85": 1.6, "Si49–Si46": 2.26}}, {"state": "the saddle", "is": "a saddle", "energy_eV": 1.57, "lengths_Å": {"Si46–F85": 1.99, "Si49–F85": 2.23, "Si49–Si46": 2.36}, "angles_deg": {"Si49–F85–Si46": 68, "Si49–Si46–F85": 61}, "bonded_neighbours_Å": {"Si46": "F85 1.99, Si37 2.35, Si49 2.36, Si39 2.38, Si28 2.42", "Si49": "F73 1.57, F87 1.58, F86 1.77, F85 2.23, Si46 2.36", "F85": "Si46 1.99, Si49 2.23"}, "hirshfeld_charges_e": {"Si46": 0.04, "Si49": 0.45, "F85": -0.19}, "gap_eV": {"r²SCAN+rVV10": 1.94, "HSE06-D3(BJ)": 2.39}, "dipole_e_Å": -1.15, "other_bonds_since_the_reactants": "Si49–F86 formed"}, {"state": "the path's end", "is": "a minimum", "energy_eV": 1.04, "lengths_Å": {"Si46–F85": 1.63, "Si49–F85": 3.05, "Si49–Si46": 3.7}, "bonded_neighbours_Å": {"Si46": "F85 1.63, Si28 2.34, Si37 2.34, Si39 2.36", "Si49": "F73 1.59, F87 1.60", "F85": "Si46 1.63"}, "hirshfeld_charges_e": {"Si46": 0.15, "Si49": 0.38, "F85": -0.16}, "gap_eV": {"r²SCAN+rVV10": 2.02, "HSE06-D3(BJ)": 2.47}, "dipole_e_Å": -1.34}, {"state": "the surface after the step", "is": "a minimum", "lengths_Å": {"Si46–F85": 1.62}, "bonded_neighbours_Å": {"Si46": "F85 1.62, Si37 2.33, Si28 2.34, Si39 2.36", "F85": "Si46 1.62"}, "hirshfeld_charges_e": {"Si46": 0.17, "F85": -0.16}, "gap_eV": {"r²SCAN+rVV10": 2.0, "HSE06-D3(BJ)": 2.45}, "band_edges_from_the_vacuum_eV": {"r²SCAN+rVV10": {"highest_filled": -7.06, "lowest_empty": -5.06}, "HSE06-D3(BJ)": {"highest_filled": -7.43, "lowest_empty": -4.97}}, "dipole_e_Å": -1.25}, {"state": "the leaving gas", "is": "a molecule of SiF₂", "bonded_neighbours_Å": {"Si49": "F73 1.60, F87 1.60"}, "hirshfeld_charges_e": {"Si49": 0.41}, "homo_lumo_gap_eV": {"r²SCAN+rVV10": 4.47, "HSE06-D3(BJ)": 5.39}}]}, "structures": {"about": "Positions in Å of the reacting groups and the atoms that hold them, with the vacuum along +z. The minima and saddles are r²SCAN+rVV10's. The slab is periodic in its plane, so two bonded atoms may be printed a cell apart.", "the path's start": "Si28 5.77 4.07 11.07; Si37 3.79 1.22 12.92; Si39 7.75 1.22 12.93; Si46 5.77 2.43 12.76; Si49 5.76 3.46 14.77; F73 7.00 3.22 15.71; F85 5.78 4.99 14.29; F86 7.07 5.81 16.26; F87 4.51 3.25 15.69", "the saddle": "Si28 5.76 4.03 11.12; Si37 3.86 1.32 12.97; Si39 7.67 1.30 13.00; Si46 5.75 2.70 13.15; Si49 5.80 3.15 15.46; F73 6.61 2.38 16.57; F85 5.02 4.43 13.82; F86 6.74 4.64 15.66; F87 4.48 3.55 16.23", "the path's end": "Si28 5.76 4.06 10.97; Si37 3.84 1.31 12.96; Si39 7.69 1.39 13.03; Si46 5.73 2.68 12.85; Si49 5.49 2.17 16.51; F73 5.76 1.55 17.95; F85 5.55 3.85 13.97; F86 7.11 4.45 15.88; F87 4.55 3.41 16.88"}, "run_times": ["search for the lowest product with the learned potential PET-MAD and D3(BJ), 3 runs (86 to 88 atoms): 164 to 302 s each on 16 vCPUs (AMD EPYC, Intel Xeon).", "relaxations with the learned potential PET-MAD and D3(BJ) (88 atoms): 258 s on 8 vCPUs (AMD EPYC).", "search for the step's paths with the learned potential PET-MAD and D3(BJ) (88 atoms): 2,753 s on 16 vCPUs (AMD EPYC).", "starts for a second search with the learned potential PET-MAD and D3(BJ) (88 atoms): 421 s on 8 vCPUs (AMD EPYC).", "searches for saddles and their ends with a learned potential, and not DFT (88 atoms): 40 s on one shared H100.", "single points on a second search's paths with the learned potential PET-MAD and D3(BJ) (88 atoms): 71 s on 4 vCPUs (AMD EPYC).", "first guesses at the step's saddles with the learned potential PET-MAD and D3(BJ) (88 atoms): 332 s on 16 vCPUs (AMD EPYC).", "relaxations with a learned potential, and not DFT (85 atoms): 10 s on one shared H100.", "checks of the proposed structures with the learned potential PET-MAD and D3(BJ) (88 atoms): 19 s on 8 vCPUs (Intel Xeon).", "single points of a molecule or a capped cluster in HSE06-D3(BJ), ωB97M-V, r²SCAN+rVV10, in a triple-zeta basis, in PySCF, 5 runs (3 to 22 atoms): 19 to 232 s each on 8 vCPUs (AMD EPYC, Intel Xeon).", "CCSD(T) of a molecule or a capped cluster in a triple-zeta basis, with MP2 in a quadruple-zeta one, in PySCF, 4 runs (19 to 22 atoms): 355 to 1,929 s each on 16 vCPUs (AMD EPYC, Intel Xeon).", "CCSD(T) of a molecule or a capped cluster in a triple-zeta basis, with MP2 in a quadruple-zeta one, in PySCF (3 atoms): 12 s on 8 vCPUs (Intel Xeon)."]}